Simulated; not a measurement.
{"formula": "Hf2Ni2Rh4B", "space_group": "I4/mmm", "property": "relaxed structure and formation energy", "method": {"name": "r²SCAN", "program": "dft", "known_error": "On magnetic metals in our tests, it missed measured formation enthalpies by 0.08 eV per atom and volumes by 2% on average. Its competing phases and elements may have used any of our builds. Put on one zero, their energies agreed within 0.13 meV per atom in nine of ten, but about one magnetic run in fifty ended in another state."}, "notes": ["A learned potential took the relaxation's first steps, and DFT finished it. No distortion of lower symmetry was looked for, except any that an order of spins or orbitals brings, so the crystal may be unstable against one.", "The values with spin–orbit coupling rest on a further run, with no atom moved and the spins started along c. All the others leave it out.", "The hull is built from a list of measured and predicted phases of these elements, in the same method. Most of those were relaxed by a learned potential and then loosely by DFT, which in a few left the potential's cell as it was.", "In our tests the cohesive energies of 22 transition metals missed by 0.4 eV per atom on average, and a compound carries its elements' errors in proportion.", "The states at the Fermi level are averaged over about 0.1 eV.", "Our list of phases has no other structure of this formula, so none was compared."], "caution": "Some of these results are doubtful; see the notes after them.", "values": {"formation_energy_eV_per_atom": -0.818, "energy_above_hull_meV_per_atom": 0, "cohesive_energy_eV_per_atom": 6.37, "band_gap_eV": 0.0, "states_at_fermi_level_per_eV_per_atom": 0.54, "unenhanced_sommerfeld_coefficient_mJ_per_K2_per_mol_of_atoms": 1.26, "density_g_per_cm3": 12.3, "volume_Å3_per_atom": 13.45, "magnetic_order": "ferromagnetic", "kind_of_order_is_decided_in_this_method": true, "net_moment_μB_per_formula_unit": 0.46, "formation_energy_with_spin_orbit_eV_per_atom": -0.818, "band_gap_with_spin_orbit_eV": 0.0, "states_at_fermi_level_with_spin_orbit_per_eV_per_atom": 0.54, "dimensions_of_bonding": 3, "is_polar": false, "nearest_neighbours_Å": {"Ni–B": 1.96, "Rh–B": 2.05, "Hf–Rh": 2.76}, "neighbours": {"Hf": "8 Rh at 2.76 Å and 4 Ni at 2.82 Å [cuboctahedron]", "Ni": "1 B at 1.96 Å, 8 Rh (4 at 2.67 and 4 at 2.84 Å) and 4 Hf at 2.82 Å", "Rh": "1 B at 2.05 Å, 4 Ni (2 at 2.67 and 2 at 2.84 Å), 4 Rh (2 at 2.75 and 2 at 2.90 Å) and 4 Hf at 2.76 Å", "B": "2 Ni at 1.96 Å and 4 Rh at 2.05 Å [BNi₂Rh₄ octahedron]"}, "shortest_distances_of_other_pairs_Å": {"Ni–Ni": 3.67, "Hf–Hf": 3.8}, "lowest_mixture_of_other_formulas": [{"formula": "Hf2Rh6B", "space_group": "Fm-3m", "share_of_atoms": 0.667, "formation_energy_eV_per_atom": -0.913, "structure_is_by_analogy": true}, {"formula": "HfNi3", "space_group": "R-3m", "share_of_atoms": 0.222, "formation_energy_eV_per_atom": -0.498, "structure_is_from": "the Materials Project"}, {"formula": "Hf3Ni20B6", "space_group": "Fm-3m", "share_of_atoms": 0.081, "formation_energy_eV_per_atom": -0.444, "structure_is_from": "the Materials Project"}, {"formula": "HfB2", "space_group": "P6/mmm", "share_of_atoms": 0.031, "formation_energy_eV_per_atom": -1.07, "structure_is_from": "the Materials Project"}], "energy_above_that_mixture_meV_per_atom": -30}, "structure": {"cell": {"a": 5.646, "c": 7.597}, "sites": [["Hf", "4d", 0, 0.5, 0.25], ["Ni", "4e", 0, 0, 0.2582], ["Rh", "8h", 0.2566, 0.2566, 0], ["B", "2a", 0, 0, 0]], "relaxed_in": "r²SCAN", "before_relaxation": {"source": "a calculated one from the Alexandria database", "space_group": "I4/mmm", "cell": {"a": 5.699, "c": 7.655}, "sites": [["Hf", "4d", 0, 0.5, 0.25], ["Ni", "4e", 0, 0, 0.2584], ["Rh", "8h", 0.2565, 0.2565, 0], ["B", "2a", 0, 0, 0]]}}, "notes_on_the_results": {"notes": ["The formation energy is relative to hcp Hf, ferromagnetic fcc Ni, fcc Rh and α-rhombohedral B.", "The relaxed crystal is itself among the listed phases, one from Alexandria.", "DFT often gives a metal weak moments that the real one lacks, so this one's may not be real."]}, "run_times": {"relaxation_and_ground_state": ["The learned potential PET-OMat, first guess at the structure, which DFT may not use (9 atoms): 11 s on 4 vCPUs (AMD EPYC).", "r²SCAN single point, 11 runs: from 6 s (9 atoms, 75 k-points, spin-polarised) to 1.8 min (18 atoms, 256 k-points, spin-polarised, light settings) on 4 vCPUs, summing to 6.5 min.", "r²SCAN single point, 3 runs (18 atoms, spin-polarised, light settings): from 23 s (192 k-points) to 59 s (256 k-points) on 16 vCPUs (Intel Xeon), summing to 2.2 min.", "r²SCAN relaxation (9 atoms, 7×7×7 k-mesh, spin-polarised, 5 steps): 9 s on 16 vCPUs (AMD EPYC).", "r²SCAN single point (9 atoms, 7×7×7 k-mesh, spin-polarised, light settings): 82 s on 4 vCPUs (AMD EPYC 9R45).", "r²SCAN single point with band energies (9 atoms, 9×9×9 k-mesh, bands at 163 k-points, spin-polarised): 24 s on 16 vCPUs (AMD EPYC).", "r²SCAN single point with density of states (9 atoms, 6×6×6 k-mesh, 12×12×12 k-mesh for the density of states, spin-polarised): 11 s on 16 vCPUs (Intel Xeon).", "r²SCAN+SOC single point with density of states (9 atoms, 6×6×6 k-mesh, 12×12×12 k-mesh for the density of states): 91 s on 16 vCPUs (AMD EPYC).", "Together these used 1.7 vCPU-hours."]}}